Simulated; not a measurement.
{"material": "NiSi on InAs(001)", "family": "semiconductors under one contact", "design": {"semiconductor": "InAs", "face": "(001)", "contact": "NiSi"}, "name": "NiSi on InAs(001)", "semiconductor": "InAs", "semiconductor_face": "(001)", "contact": "NiSi", "contact_structure": "MnP type", "contact_space_group": "Pnma", "spin": "none, so any magnetic order is left out", "terminating_element": null, "segregated_element": null, "method": "Periodic cells of alternating semiconductor and contact, each with two interfaces and its own orientation of the contact, which takes the strain. The learned potential PET-MAD chose each cell's endings and arrangement. Our DFT code then relaxed all but the semiconductor's middle in r²SCAN (PAW, 480 eV). A barrier joins r²SCAN's Fermi level to the bulk's HSE06 band edges through the electrostatic potential in that middle, with spin–orbit coupling in the valence edge. It and the interface energy are means of the cell's two interfaces. The interface energy is against the bulk semiconductor and the strained contact, whose strain energy is the learned potential's, at the chemical potentials given, which are in the middle of any range that is left free, and against the pure element for any added atoms. That with no reservoir has each cell at the potentials that favour it least, of those that the two crystals allow. A relaxation has settled once its forces are under 0.12 eV/Å and the next step promises under 0.03 eV, or once they are under 0.35 eV/Å and two steps have gained under 0.03 eV.", "check_against_measurements": {"summary": "The calculated electron barriers were compared with 84 published values, for cleanly laid metals and a few silicides on 16 semiconductors, and their difference between two semiconductors under one contact was 0.42 eV off (root mean square), or 0.38 eV without two partly finished cases. Diamond, SiC, GaN and ZnO were then set aside, as their barriers had been 0.6 to 1.2 eV off in separate checks of changing the contact, and on the other eleven it was 0.30 eV off, against 0.58 eV for predicting none, with barriers that were 0.16 eV too low on average, and nearly 0.4 eV on ZnS, ZnTe and CdTe. The difference between two contacts on one III–V crystal was worse than predicting none, and so was that between two nitrides or other such compounds on Si or Ge. On Ge, counting a later comparison, six of the seven contacts that were calculated under 0.35 eV measure 0.49 to 0.60. The ordered alloys, InAs, GaSb, AlSb, AlP, BP, BAs, BeTe, CdSe, the polar faces of CdS, compound contacts on any of these but Si and Ge, hole barriers, interface energies and the effect of changing the face are unchecked.", "properties": {"electron barrier": {"bar": "missed, with an error in a change of 0.42 eV, against a bar of 0.40 and 1.50 for predicting no change, once two partly finished cases are counted", "least_change_taken_as_resolved": "0.45 eV"}}, "failed": {"a barrier's change between two contacts on one III–V crystal": "an error in a change of 0.22 eV, against a bar of 0.40 and 0.17 for predicting no change", "a barrier's change between two nitrides or other such compounds on Si or Ge": "an error in a change of 0.36 eV, against a bar of 0.40 and 0.26 for predicting no change"}}, "notes": ["arsenic's chemical potential is against its layers as r²SCAN relaxed them, which lie much further apart than in grey arsenic", "every interface is clean and at 0 K; the search lets the outer 3 to 4 Å of each crystal mix, which for a reactive metal can take up most or all of the contact, as that may be only 11 Å thick", "the search is short and can miss the lowest arrangement, and the barriers have no image lowering or band bending", "the k-mesh is shifted to leave out the zone's centre, so states at a band's very edge aren't sampled; a negative barrier means that the Fermi level lies in the band, and its size is rough", "VASP supplied the band edges' small steps from the k-mesh to the true extrema, and the spin–orbit shift"], "caution": "Some of these results are doubtful; see the notes after them.", "electron_barrier_eV": -0.35, "hole_barrier_eV": 0.6, "hse06_band_gap_eV": 0.25, "interface_energy_J_per_m2": 1.3, "interface_energy_with_no_reservoir_J_per_m2": 1.86, "values_are": "means over the cells", "cells_without_a_result": 0, "barrier_standard_error_eV": 0.07, "barrier_standard_error_is": "from the 0.14 eV by which such a contact's cells usually scatter", "chemical_potentials_against_the_elements_eV": {"In": -0.39, "As": -0.39, "Ni": -0.48, "Si": -0.48}, "cells": [{"contact_face": "(100)", "contact_strains_percent": [5.0, -4.7], "area_angstrom2": 111.9, "formula": "As53In49Ni73Si60", "electron_barrier_eV": -0.37, "hole_barrier_eV": 0.62, "interface_energy_J_per_m2": 1.37, "rough_electron_barriers_at_the_semiconductors_upper_and_lower_faces_from_the_field_in_its_middle_eV": [-0.29, -0.45], "k_mesh": [4, 2, 1], "largest_force_eV_per_angstrom": 0.081, "relaxation_settled": true, "thickest_mixed_layer_angstrom": 0.0, "contact_atoms": 133, "contact_atoms_over_3.6_angstrom_from_the_semiconductors": 89, "structure_from_the_learned_potential": {"lattice_angstrom": [[4.319, 8.638, 0.0], [-8.638, 8.638, 0.0], [1.544, 4.011, 39.498]], "species": ["Ni", "Ni", "Ni", "Ni", "Ni", "Ni", "Ni", "Ni", "Ni", "Ni", "Ni", "Ni", "Si", "Si", "Si", "Si", "Si", "Si", "Si", "Si", "Si", "Si", "Si", "Si", "Ni", "Ni", "Ni", "Ni", "Ni", "Ni", "Ni", "Ni", "Ni", "Ni", "Ni", "Ni", "As", "As", "As", "As", "As", "In", "As", "In", "In", "In", "In", "In", "In", "As", "As", "As", "As", "As", "As", "In", "In", "In", "In", "In", "In", "As", "As", "As", "As", "As", "As", "In", "In", "In", "In", "In", "In", "As", "As", "As", "As", "As", "As", "In", "In", "In", "In", "In", "In", "As", "As", "As", "As", "As", "As", "In", "In", "In", "In", "In", "In", "As", "As", "As", "As", "As", "As", "In", "In", "In", "In", "In", "In", "As", "As", "As", "As", "As", "As", "In", "In", "In", "In", "In", "In", "As", "As", "As", "As", "As", "As", "In", "In", "In", "In", "In", "In", "As", "As", "As", "As", "As", "Ni", "Ni", "Ni", "Ni", "Ni", "Ni", "Ni", "Ni", "Ni", "Ni", "Ni", "Ni", "Ni", "Si", "Si", "Si", "Si", "Si", "Si", "Si", "Si", "Si", "Si", "Si", "Si", "Ni", "Ni", "Ni", "Ni", "Ni", "Ni", "Ni", "Ni", "Ni", "Ni", "Ni", "Ni", "Si", "Si", "Si", "Si", "Si", "Si", "Si", "Si", "Si", "Si", "Si", "Si", "Ni", "Ni", "Ni", "Ni", "Ni", "Ni", "Ni", "Ni", "Ni", "Ni", "Ni", "Ni", "Si", "Si", "Si", "Si", "Si", "Si", "Si", "Si", "Si", "Si", "Si", "Si", "Ni", "Ni", "Ni", "Ni", "Ni", "Ni", "Ni", "Ni", "Ni", "Ni", "Ni", "Ni", "Si", "Si", "Si", "Si", "Si", "Si", "Si", "Si", "Si", "Si", "Si", "Si"], "cartesian_positions_angstrom": [[-3.464, 8.178, -16.775], [3.027, 8.23, -16.789], [0.157, 2.46, -16.788], [-4.899, 5.352, -16.761], [1.578, 5.312, -16.725], [-1.997, 11.127, -16.703], [-7.296, 8.518, -16.75], [0.632, 11.367, -16.696], [-5.836, 11.354, -16.681], [-0.79, 8.528, -16.657], [-4.411, 14.259, -16.657], [-2.27, 5.623, -16.667], [2.572, 10.308, -15.829], [1.152, 7.402, -15.795], [-3.898, 10.237, -15.771], [-0.371, 4.496, -15.772], [-5.404, 7.424, -15.795], [-2.48, 13.206, -15.716], [-7.22, 10.226, -15.081], [-4.315, 16.124, -15.079], [-2.182, 7.422, -15.034], [-5.712, 13.143, -15.026], [-3.659, 4.552, -15.004], [-0.736, 10.3, -14.923], [-4.083, 8.498, -14.26], [-2.663, 11.414, -14.245], [1.259, 11.16, -14.254], [-0.428, 2.722, -14.232], [0.985, 5.569, -14.226], [-5.524, 5.729, -14.228], [-0.211, 8.12, -14.204], [-5.29, 11.033, -14.202], [2.413, 8.625, -14.198], [-6.748, 8.207, -14.168], [-1.676, 5.328, -14.114], [-3.782, 14.108, -14.069], [2.901, 6.497, -13.192], [-3.654, 6.489, -13.096], [0.053, 0.696, -13.023], [0.604, 9.637, -12.633], [-4.085, 12.212, -12.595], [1.436, 3.512, -12.562], [-0.262, 6.522, -12.521], [-1.886, 3.398, -12.208], [-5.407, 9.405, -12.212], [-2.246, 14.862, -11.881], [-1.816, 10.738, -11.766], [-2.304, 6.613, -10.758], [1.901, 6.628, -10.684], [-2.062, 12.876, -10.078], [-6.435, 8.356, -10.06], [2.117, 9.082, -10.0], [-6.549, 12.779, -9.984], [-2.209, 8.965, -9.78], [-2.18, 4.223, -9.766], [-4.241, 12.891, -8.533], [4.266, 8.631, -8.501], [0.063, 8.724, -8.364], [-4.428, 8.634, -8.351], [0.051, 4.265, -8.311], [-0.12, 12.944, -8.342], [0.016, 2.088, -6.866], [0.0, 6.498, -6.903], [-0.007, 10.828, -6.815], [-4.308, 6.471, -6.863], [-4.341, 10.814, -6.888], [-4.311, 15.076, -6.975], [-6.478, 6.478, -5.344], [-6.478, 10.797, -5.344], [2.16, 6.478, -5.344], [-2.16, 2.16, -5.344], [-2.16, 6.478, -5.344], [-2.16, 10.797, -5.344], [-6.478, 8.638, -3.818], [-6.478, 12.957, -3.818], [2.16, 8.638, -3.818], [-2.16, 4.319, -3.818], [-2.16, 8.638, -3.818], [-2.16, 12.957, -3.818], [0.0, 12.957, -2.29], [-4.319, 8.638, -2.29], [-4.319, 12.957, -2.29], [-4.319, 17.276, -2.29], [0.0, 4.319, -2.29], [0.0, 8.638, -2.29], [-4.319, 6.478, -0.764], [-4.319, 10.797, -0.764], [-4.319, 15.116, -0.764], [0.0, 2.16, -0.764], [0.0, 6.478, -0.764], [0.0, 10.797, -0.764], [-2.16, 2.16, 0.764], [-2.16, 6.478, 0.764], [-2.16, 10.797, 0.764], [-2.16, 15.116, 0.764], [-6.478, 10.797, 0.764], [2.16, 6.478, 0.764], [-2.16, 4.319, 2.29], [-2.16, 8.638, 2.29], [-2.16, 12.957, 2.29], [-6.478, 8.638, 2.29], [-6.478, 12.957, 2.29], [2.16, 8.638, 2.29], [-4.319, 17.276, 3.818], [0.0, 4.319, 3.818], [0.0, 8.638, 3.818], [0.0, 12.957, 3.818], [-4.319, 8.638, 3.818], [-4.319, 12.957, 3.818], [0.0, 2.16, 5.344], [0.0, 6.478, 5.344], [0.0, 10.797, 5.344], [-4.319, 6.478, 5.344], [-4.319, 10.797, 5.344], [-4.319, 15.116, 5.344], [-2.173, 15.116, 6.862], [-6.473, 10.692, 6.867], [2.156, 6.499, 6.828], [2.154, 10.815, 6.871], [-2.153, 6.495, 6.835], [-2.164, 10.874, 6.901], [2.018, 4.282, 8.277], [2.482, 8.626, 8.365], [-2.094, 8.653, 8.368], [-2.382, 4.372, 8.378], [-6.096, 8.555, 8.462], [-2.174, 13.037, 8.511], [0.218, 8.774, 9.637], [-4.49, 12.848, 9.783], [-0.161, 4.338, 9.749], [-8.199, 8.403, 9.952], [-4.364, 5.057, 10.13], [-3.886, 8.095, 10.251], [-0.367, 11.074, 10.994], [-0.225, 6.61, 11.161], [-0.553, 2.04, 11.267], [-5.19, 10.622, 11.323], [-4.77, 14.828, 11.616], [1.601, 10.31, 12.062], [3.303, 8.475, 12.181], [-4.72, 6.6, 12.317], [-3.406, 9.4, 12.463], [-7.238, 9.886, 12.468], [0.366, 3.805, 12.497], [-1.924, 11.845, 12.55], [-2.136, 6.894, 12.514], [1.714, 6.314, 12.565], [-3.76, 3.987, 12.6], [-5.664, 12.612, 12.598], [-0.676, 9.502, 12.653], [-7.28, 7.29, 12.655], [-5.382, 8.611, 13.204], [-1.708, 3.272, 13.248], [-2.082, 13.992, 13.286], [1.269, 8.413, 13.312], [-3.906, 11.39, 13.405], [-0.298, 5.737, 13.443], [-3.452, 5.767, 13.996], [-2.1, 8.52, 14.076], [-7.048, 11.503, 14.09], [-0.523, 11.289, 14.172], [-8.487, 8.604, 14.081], [-5.577, 14.253, 14.205], [2.529, 9.621, 14.925], [-5.39, 6.826, 14.92], [-2.493, 12.461, 15.018], [-3.997, 9.592, 15.018], [-0.357, 3.89, 15.036], [1.106, 6.748, 15.059], [-6.575, 9.412, 15.04], [-3.648, 15.101, 15.058], [-3.006, 3.693, 15.085], [-0.109, 9.212, 15.095], [-5.139, 12.176, 15.149], [-1.565, 6.499, 15.141], [3.065, 7.572, 15.934], [0.11, 1.803, 15.935], [-0.606, 13.392, 15.942], [1.565, 4.682, 16.048], [-3.489, 7.554, 16.003], [-2.054, 10.391, 15.995], [-0.216, 7.55, 16.728], [1.201, 10.457, 16.599], [-3.809, 13.354, 16.664], [-1.668, 4.688, 16.708], [-6.673, 7.584, 16.648], [-5.274, 10.422, 16.716], [1.715, 6.515, 17.594], [3.123, 9.364, 17.572], [-1.909, 12.248, 17.572], [0.224, 3.552, 17.597], [-4.791, 6.46, 17.603], [-3.366, 9.335, 17.611], [-0.699, 9.646, 17.651], [-3.602, 3.885, 17.629], [-4.272, 15.436, 17.646], [-2.144, 6.744, 17.677], [-7.207, 9.616, 17.635], [-5.722, 12.51, 17.675], [1.217, 8.582, 18.563], [-1.71, 2.766, 18.554], [-2.386, 14.31, 18.568], [-0.2, 5.648, 18.581], [-5.289, 8.52, 18.574], [-3.811, 11.421, 18.573], [-2.02, 8.541, 19.259], [-0.6, 11.436, 19.244], [-5.6, 14.323, 19.245], [-3.474, 5.641, 19.272], [-4.206, 17.193, 19.258], [-7.071, 11.391, 19.249], [1.115, 6.788, 20.158], [2.528, 9.646, 20.19], [-2.49, 12.53, 20.165], [-0.353, 3.84, 20.16], [-5.379, 6.753, 20.201], [-3.948, 9.612, 20.17], [-0.109, 9.383, 20.229], [-3.007, 3.566, 20.24], [-3.693, 15.14, 20.239], [-1.55, 6.467, 20.224], [-6.605, 9.323, 20.241], [-5.159, 12.236, 20.21], [3.034, 7.577, 21.154], [0.131, 1.787, 21.167], [-0.578, 13.336, 21.186], [1.561, 4.702, 21.098], [-3.459, 7.56, 21.157], [-2.029, 10.44, 21.135], [-0.239, 7.583, 21.814], [1.198, 10.443, 21.872], [-3.824, 13.325, 21.812], [-1.677, 4.689, 21.816], [-6.691, 7.566, 21.884], [-5.281, 10.443, 21.816]]}, "structure_relaxed_in_r2scan": {"lattice_angstrom": [[4.319, 8.638, 0.0], [-8.638, 8.638, 0.0], [1.56, 4.014, 39.522]], "species": ["Ni", "Ni", "Ni", "Ni", "Ni", "Ni", "Ni", "Ni", "Ni", "Ni", "Ni", "Ni", "Si", "Si", "Si", "Si", "Si", "Si", "Si", "Si", "Si", "Si", "Si", "Si", "Ni", "Ni", "Ni", "Ni", "Ni", "Ni", "Ni", "Ni", "Ni", "Ni", "Ni", "Ni", "As", "As", "As", "As", "As", "In", "As", "In", "In", "In", "In", "In", "In", "As", "As", "As", "As", "As", "As", "In", "In", "In", "In", "In", "In", "As", "As", "As", "As", "As", "As", "In", "In", "In", "In", "In", "In", "As", "As", "As", "As", "As", "As", "In", "In", "In", "In", "In", "In", "As", "As", "As", "As", "As", "As", "In", "In", "In", "In", "In", "In", "As", "As", "As", "As", "As", "As", "In", "In", "In", "In", "In", "In", "As", "As", "As", "As", "As", "As", "In", "In", "In", "In", "In", "In", "As", "As", "As", "As", "As", "As", "In", "In", "In", "In", "In", "In", "As", "As", "As", "As", "As", "Ni", "Ni", "Ni", "Ni", "Ni", "Ni", "Ni", "Ni", "Ni", "Ni", "Ni", "Ni", "Ni", "Si", "Si", "Si", "Si", "Si", "Si", "Si", "Si", "Si", "Si", "Si", "Si", "Ni", "Ni", "Ni", "Ni", "Ni", "Ni", "Ni", "Ni", "Ni", "Ni", "Ni", "Ni", "Si", "Si", "Si", "Si", "Si", "Si", "Si", "Si", "Si", "Si", "Si", "Si", "Ni", "Ni", "Ni", "Ni", "Ni", "Ni", "Ni", "Ni", "Ni", "Ni", "Ni", "Ni", "Si", "Si", "Si", "Si", "Si", "Si", "Si", "Si", "Si", "Si", "Si", "Si", "Ni", "Ni", "Ni", "Ni", "Ni", "Ni", "Ni", "Ni", "Ni", "Ni", "Ni", "Ni", "Si", "Si", "Si", "Si", "Si", "Si", "Si", "Si", "Si", "Si", "Si", "Si"], "cartesian_positions_angstrom": [[-3.467, 8.163, -16.766], [3.022, 8.211, -16.801], [0.148, 2.45, -16.802], [-4.901, 5.352, -16.766], [1.566, 5.333, -16.748], [-2.009, 11.102, -16.706], [-7.316, 8.519, -16.761], [0.621, 11.368, -16.718], [-5.852, 11.367, -16.692], [-0.814, 8.538, -16.663], [-4.424, 14.253, -16.673], [-2.282, 5.621, -16.674], [2.562, 10.295, -15.853], [1.125, 7.434, -15.808], [-3.922, 10.219, -15.764], [-0.369, 4.489, -15.787], [-5.431, 7.433, -15.817], [-2.475, 13.207, -15.734], [-7.236, 10.249, -15.074], [-4.309, 16.096, -15.094], [-2.177, 7.402, -14.996], [-5.731, 13.151, -15.029], [-3.684, 4.529, -14.99], [-0.734, 10.321, -14.89], [-4.112, 8.456, -14.282], [-2.68, 11.424, -14.271], [1.271, 11.159, -14.284], [-0.461, 2.726, -14.24], [0.992, 5.617, -14.263], [-5.518, 5.745, -14.267], [-0.222, 8.134, -14.2], [-5.309, 11.052, -14.209], [2.432, 8.617, -14.225], [-6.761, 8.217, -14.186], [-1.698, 5.261, -14.127], [-3.79, 14.065, -14.084], [2.933, 6.497, -13.186], [-3.665, 6.458, -13.073], [0.05, 0.711, -13.016], [0.593, 9.672, -12.64], [-4.053, 12.171, -12.588], [1.422, 3.537, -12.612], [-0.278, 6.526, -12.535], [-1.925, 3.377, -12.205], [-5.444, 9.41, -12.234], [-2.251, 14.872, -11.934], [-1.777, 10.77, -11.784], [-2.307, 6.615, -10.776], [1.872, 6.636, -10.724], [-2.057, 12.9, -10.075], [-6.418, 8.342, -10.059], [2.154, 9.077, -9.988], [-6.537, 12.783, -10.001], [-2.204, 8.969, -9.785], [-2.175, 4.231, -9.754], [-4.233, 12.905, -8.532], [4.289, 8.631, -8.492], [0.07, 8.726, -8.379], [-4.411, 8.631, -8.356], [0.063, 4.272, -8.315], [-0.113, 12.962, -8.342], [0.019, 2.097, -6.852], [0.002, 6.506, -6.89], [-0.009, 10.829, -6.814], [-4.306, 6.48, -6.842], [-4.339, 10.819, -6.882], [-4.309, 15.08, -6.949], [-6.478, 6.478, -5.344], [-6.478, 10.797, -5.344], [2.16, 6.478, -5.344], [-2.16, 2.16, -5.344], [-2.16, 6.478, -5.344], [-2.16, 10.797, -5.344], [-6.478, 8.638, -3.818], [-6.478, 12.957, -3.818], [2.16, 8.638, -3.818], [-2.16, 4.319, -3.818], [-2.16, 8.638, -3.818], [-2.16, 12.957, -3.818], [0.0, 12.957, -2.29], [-4.319, 8.638, -2.29], [-4.319, 12.957, -2.29], [-4.319, 17.276, -2.29], [0.0, 4.319, -2.29], [0.0, 8.638, -2.29], [-4.319, 6.478, -0.764], [-4.319, 10.797, -0.764], [-4.319, 15.116, -0.764], [0.0, 2.16, -0.764], [0.0, 6.478, -0.764], [0.0, 10.797, -0.764], [-2.16, 2.16, 0.764], [-2.16, 6.478, 0.764], [-2.16, 10.797, 0.764], [-2.16, 15.116, 0.764], [-6.478, 10.797, 0.764], [2.16, 6.478, 0.764], [-2.16, 4.319, 2.29], [-2.16, 8.638, 2.29], [-2.16, 12.957, 2.29], [-6.478, 8.638, 2.29], [-6.478, 12.957, 2.29], [2.16, 8.638, 2.29], [-4.319, 17.276, 3.818], [0.0, 4.319, 3.818], [0.0, 8.638, 3.818], [0.0, 12.957, 3.818], [-4.319, 8.638, 3.818], [-4.319, 12.957, 3.818], [0.0, 2.16, 5.344], [0.0, 6.478, 5.344], [0.0, 10.797, 5.344], [-4.319, 6.478, 5.344], [-4.319, 10.797, 5.344], [-4.319, 15.116, 5.344], [-2.177, 15.096, 6.888], [-6.475, 10.674, 6.873], [2.155, 6.512, 6.85], [2.153, 10.793, 6.882], [-2.147, 6.485, 6.852], [-2.164, 10.862, 6.923], [2.023, 4.274, 8.266], [2.502, 8.627, 8.4], [-2.039, 8.641, 8.378], [-2.404, 4.351, 8.374], [-6.065, 8.552, 8.458], [-2.188, 13.01, 8.542], [0.261, 8.747, 9.733], [-4.516, 12.824, 9.826], [-0.166, 4.316, 9.721], [-8.141, 8.421, 10.003], [-4.368, 5.103, 10.147], [-3.845, 8.112, 10.271], [-0.417, 11.096, 10.97], [-0.248, 6.553, 11.138], [-0.567, 2.046, 11.244], [-5.204, 10.587, 11.308], [-4.824, 14.867, 11.568], [1.578, 10.342, 12.025], [3.306, 8.523, 12.236], [-4.738, 6.61, 12.32], [-3.414, 9.395, 12.486], [-7.236, 9.878, 12.455], [0.358, 3.803, 12.481], [-1.924, 11.885, 12.555], [-2.125, 6.853, 12.532], [1.708, 6.372, 12.56], [-3.772, 4.02, 12.569], [-5.62, 12.645, 12.563], [-0.679, 9.54, 12.655], [-7.324, 7.311, 12.586], [-5.395, 8.6, 13.198], [-1.729, 3.333, 13.184], [-2.113, 14.032, 13.273], [1.258, 8.463, 13.304], [-3.904, 11.394, 13.393], [-0.279, 5.74, 13.445], [-3.487, 5.78, 13.995], [-2.091, 8.49, 14.067], [-7.028, 11.524, 14.059], [-0.515, 11.322, 14.151], [-8.47, 8.593, 14.097], [-5.595, 14.27, 14.192], [2.53, 9.599, 14.952], [-5.402, 6.818, 14.931], [-2.486, 12.463, 15.01], [-3.989, 9.607, 15.023], [-0.377, 3.879, 15.024], [1.11, 6.761, 15.063], [-6.569, 9.414, 15.036], [-3.655, 15.088, 15.068], [-2.995, 3.699, 15.074], [-0.11, 9.236, 15.092], [-5.13, 12.196, 15.151], [-1.581, 6.448, 15.149], [3.068, 7.575, 15.932], [0.113, 1.801, 15.911], [-0.603, 13.389, 15.931], [1.545, 4.672, 16.024], [-3.503, 7.548, 15.992], [-2.047, 10.391, 15.968], [-0.232, 7.548, 16.72], [1.216, 10.455, 16.609], [-3.798, 13.352, 16.676], [-1.667, 4.677, 16.726], [-6.676, 7.584, 16.645], [-5.273, 10.428, 16.71], [1.713, 6.497, 17.581], [3.141, 9.37, 17.586], [-1.898, 12.245, 17.574], [0.232, 3.538, 17.59], [-4.783, 6.454, 17.618], [-3.364, 9.332, 17.598], [-0.701, 9.645, 17.641], [-3.609, 3.874, 17.624], [-4.278, 15.442, 17.65], [-2.152, 6.755, 17.677], [-7.205, 9.634, 17.626], [-5.73, 12.517, 17.666], [1.228, 8.58, 18.56], [-1.704, 2.77, 18.568], [-2.378, 14.309, 18.571], [-0.202, 5.639, 18.578], [-5.294, 8.521, 18.565], [-3.8, 11.418, 18.571], [-2.023, 8.543, 19.265], [-0.593, 11.428, 19.254], [-5.598, 14.326, 19.248], [-3.475, 5.644, 19.283], [-4.201, 17.198, 19.267], [-7.066, 11.389, 19.26], [1.109, 6.788, 20.157], [2.52, 9.656, 20.202], [-2.496, 12.524, 20.181], [-0.35, 3.851, 20.168], [-5.383, 6.764, 20.209], [-3.953, 9.62, 20.167], [-0.104, 9.361, 20.237], [-2.997, 3.568, 20.252], [-3.685, 15.13, 20.239], [-1.544, 6.464, 20.233], [-6.591, 9.314, 20.256], [-5.146, 12.235, 20.213], [3.031, 7.576, 21.157], [0.144, 1.787, 21.156], [-0.584, 13.331, 21.189], [1.568, 4.7, 21.097], [-3.465, 7.566, 21.168], [-2.025, 10.433, 21.137], [-0.231, 7.576, 21.831], [1.19, 10.458, 21.881], [-3.822, 13.332, 21.825], [-1.676, 4.684, 21.831], [-6.684, 7.55, 21.903], [-5.28, 10.441, 21.824]]}}, {"contact_face": "(001)", "contact_strains_percent": [0.4, -6.9], "area_angstrom2": 111.9, "formula": "As54In50Ni84Si70", "electron_barrier_eV": -0.25, "hole_barrier_eV": 0.5, "interface_energy_J_per_m2": 1.28, "rough_electron_barriers_at_the_semiconductors_upper_and_lower_faces_from_the_field_in_its_middle_eV": [-0.19, -0.32], "k_mesh": [4, 2, 1], "largest_force_eV_per_angstrom": 0.066, "relaxation_settled": true, "thickest_mixed_layer_angstrom": 0.0, "contact_atoms": 154, "contact_atoms_over_3.6_angstrom_from_the_semiconductors": 101, "structure_from_the_learned_potential": {"lattice_angstrom": [[4.319, 4.319, 0.0], [-12.957, 12.957, 0.0], [0.905, -0.058, 41.789]], "species": ["Ni", "Ni", "Ni", "Ni", "Ni", "Ni", "Ni", "Si", "Si", "Si", "Si", "Si", "Si", "Si", "Si", "Si", "Si", "Si", "Si", "Si", "Si", "Ni", "Ni", "Ni", "Ni", "Ni", "Ni", "Ni", "Ni", "Ni", "Ni", "Ni", "Ni", "Ni", "Ni", "As", "As", "As", "As", "As", "As", "In", "In", "In", "In", "In", "In", "In", "As", "As", "As", "As", "As", "As", "In", "In", "In", "In", "In", "In", "As", "As", "As", "As", "As", "As", "In", "In", "In", "In", "In", "In", "As", "As", "As", "As", "As", "As", "In", "In", "In", "In", "In", "In", "As", "As", "As", "As", "As", "As", "In", "In", "In", "In", "In", "In", "As", "As", "As", "As", "As", "As", "In", "In", "In", "In", "In", "In", "As", "As", "As", "As", "As", "As", "In", "In", "In", "In", "In", "In", "As", "As", "As", "As", "As", "As", "In", "In", "In", "In", "In", "In", "In", "As", "As", "As", "As", "As", "As", "Ni", "Ni", "Ni", "Ni", "Ni", "Ni", "Ni", "Ni", "Ni", "Ni", "Ni", "Ni", "Ni", "Ni", "Si", "Si", "Si", "Si", "Si", "Si", "Si", "Si", "Si", "Si", "Si", "Si", "Si", "Si", "Ni", "Ni", "Ni", "Ni", "Ni", "Ni", "Ni", "Ni", "Ni", "Ni", "Ni", "Ni", "Ni", "Ni", "Si", "Si", "Si", "Si", "Si", "Si", "Si", "Si", "Si", "Si", "Si", "Si", "Si", "Si", "Ni", "Ni", "Ni", "Ni", "Ni", "Ni", "Ni", "Ni", "Ni", "Ni", "Ni", "Ni", "Ni", "Ni", "Si", "Si", "Si", "Si", "Si", "Si", "Si", "Si", "Si", "Si", "Si", "Si", "Si", "Si", "Ni", "Ni", "Ni", "Ni", "Ni", "Ni", "Ni", "Ni", "Ni", "Ni", "Ni", "Ni", "Ni", "Ni", "Si", "Si", "Si", "Si", "Si", "Si", "Si", "Si", "Si", "Si", "Si", "Si", "Si", "Si", "Ni", "Ni", "Ni", "Ni", "Ni", "Ni", "Ni"], "cartesian_positions_angstrom": [[0.364, 5.405, -17.041], [-7.79, 12.229, -17.02], [-5.957, 6.603, -16.999], [3.564, 4.914, -17.017], [-10.625, 12.898, -17.0], [-4.691, 11.612, -16.975], [-2.77, 6.071, -16.976], [-6.651, 10.388, -16.31], [-9.695, 10.963, -16.218], [1.628, 3.624, -16.292], [-1.578, 4.227, -16.286], [-4.763, 4.79, -16.264], [-8.238, 16.06, -16.199], [-3.541, 9.737, -16.219], [0.751, 6.999, -15.573], [-5.625, 8.232, -15.536], [-10.103, 14.475, -15.444], [-7.435, 13.852, -15.417], [-0.35, 2.124, -15.272], [-8.696, 8.802, -15.253], [-2.462, 7.589, -15.21], [1.971, 5.254, -14.852], [-11.956, 13.323, -14.775], [-9.152, 12.564, -14.758], [-4.474, 6.43, -14.784], [-6.389, 11.973, -14.742], [-1.078, 5.771, -14.706], [-3.089, 11.325, -14.66], [-6.783, 9.548, -14.185], [-10.081, 10.206, -14.129], [-4.026, 8.92, -14.136], [-1.97, 3.392, -14.158], [-0.424, 8.175, -14.118], [1.675, 2.845, -14.116], [-8.562, 15.241, -13.955], [3.544, 4.398, -13.328], [-3.09, 5.332, -13.331], [-4.944, 10.864, -13.204], [-8.212, 11.165, -13.127], [-0.032, 3.921, -13.022], [-0.06, 6.451, -12.541], [-2.088, 9.356, -12.523], [-5.702, 7.801, -12.487], [-6.826, 15.195, -11.874], [-10.529, 15.027, -11.737], [-1.854, 2.076, -11.519], [-6.543, 11.031, -10.97], [-2.217, 6.205, -10.898], [-10.788, 12.923, -10.143], [-6.514, 8.613, -9.997], [2.214, 4.187, -9.985], [-2.233, 8.636, -9.924], [-6.522, 13.344, -9.884], [-2.138, 3.976, -9.646], [-12.909, 12.951, -8.474], [-8.717, 13.007, -8.427], [-4.358, 13.01, -8.391], [-4.412, 8.668, -8.397], [0.136, 4.254, -8.333], [-0.08, 8.582, -8.325], [-8.626, 10.849, -6.888], [-8.645, 15.146, -6.887], [-4.329, 6.488, -6.898], [-4.324, 10.828, -6.894], [0.027, 2.087, -6.862], [-0.012, 6.422, -6.849], [-2.16, 10.797, -5.344], [-6.478, 10.797, -5.344], [2.16, 6.478, -5.344], [-2.16, 6.478, -5.344], [-10.797, 10.797, -5.344], [2.16, 2.16, -5.344], [-6.478, 8.638, -3.818], [-6.478, 12.957, -3.818], [-2.16, 4.319, -3.818], [-2.16, 8.638, -3.818], [-10.797, 12.957, -3.818], [2.16, 4.319, -3.818], [0.0, 8.638, -2.29], [-4.319, 8.638, -2.29], [-8.638, 17.276, -2.29], [0.0, 4.319, -2.29], [-4.319, 12.957, -2.29], [-8.638, 12.957, -2.29], [-4.319, 6.478, -0.764], [-4.319, 10.797, -0.764], [0.0, 2.16, -0.764], [0.0, 6.478, -0.764], [-8.638, 10.797, -0.764], [-8.638, 15.116, -0.764], [2.16, 6.478, 0.764], [-2.16, 6.478, 0.764], [-10.797, 10.797, 0.764], [2.16, 2.16, 0.764], [-2.16, 10.797, 0.764], [-6.478, 10.797, 0.764], [-2.16, 4.319, 2.29], [-2.16, 8.638, 2.29], [-10.797, 12.957, 2.29], [2.16, 4.319, 2.29], [-6.478, 8.638, 2.29], [-6.478, 12.957, 2.29], [-8.638, 17.276, 3.818], [0.0, 4.319, 3.818], [-4.319, 12.957, 3.818], [-8.638, 12.957, 3.818], [0.0, 8.638, 3.818], [-4.319, 8.638, 3.818], [0.0, 2.16, 5.344], [0.0, 6.478, 5.344], [-8.638, 10.797, 5.344], [-8.638, 15.116, 5.344], [-4.319, 6.478, 5.344], [-4.319, 10.797, 5.344], [-10.819, 10.778, 6.825], [2.148, 2.12, 6.882], [-2.162, 10.874, 6.854], [-6.452, 10.759, 6.819], [2.155, 6.498, 6.914], [-2.153, 6.502, 6.903], [-6.289, 12.923, 8.332], [-1.976, 8.755, 8.396], [-6.577, 8.685, 8.426], [-11.056, 12.876, 8.419], [2.166, 4.26, 8.445], [-2.173, 4.355, 8.494], [-8.673, 12.43, 9.388], [-4.235, 8.999, 9.673], [0.029, 4.152, 10.001], [-8.657, 9.591, 10.104], [-4.24, 4.642, 10.197], [-8.864, 16.842, 10.273], [-5.51, 11.204, 11.105], [-1.141, 2.058, 11.531], [-3.394, 7.066, 11.573], [-6.553, 7.61, 11.555], [-11.008, 14.078, 11.611], [-0.16, 6.345, 11.67], [-7.858, 13.615, 11.603], [-9.193, 15.364, 12.432], [-4.591, 8.971, 12.455], [0.812, 2.962, 12.516], [-7.333, 9.601, 12.493], [-1.222, 8.289, 12.515], [-5.923, 14.578, 12.464], [-2.702, 3.468, 12.569], [0.03, 0.564, 13.08], [-9.636, 12.869, 13.11], [-2.023, 5.96, 13.169], [1.332, 5.391, 13.194], [-5.115, 6.555, 13.172], [-6.806, 12.184, 13.159], [-3.831, 11.505, 13.231], [-7.285, 16.011, 13.629], [-0.716, 4.195, 13.685], [-2.682, 9.624, 13.699], [-8.601, 10.952, 13.796], [2.523, 3.618, 13.836], [-3.913, 4.767, 13.878], [-5.711, 10.317, 13.889], [0.484, 2.111, 14.634], [-9.32, 14.477, 14.611], [-6.296, 13.821, 14.576], [-4.654, 8.159, 14.642], [-1.567, 7.546, 14.686], [-7.659, 8.794, 14.667], [-2.718, 2.662, 14.715], [-11.285, 13.21, 15.331], [-6.559, 6.896, 15.383], [-0.366, 5.728, 15.396], [-8.234, 12.586, 15.368], [-5.281, 11.926, 15.397], [2.866, 5.201, 15.397], [-3.502, 6.338, 15.426], [-2.896, 8.791, 16.033], [0.227, 8.193, 16.067], [-5.898, 9.417, 16.074], [-7.552, 15.068, 15.985], [-8.929, 10.091, 16.05], [2.285, 2.726, 16.016], [-0.887, 3.315, 16.001], [-3.99, 10.656, 16.774], [-5.263, 5.688, 16.78], [-7.016, 11.298, 16.776], [-8.739, 16.91, 16.714], [-10.0, 11.983, 16.737], [1.054, 4.538, 16.715], [-2.133, 5.099, 16.749], [-6.326, 7.803, 17.582], [-3.25, 7.201, 17.603], [-5.039, 12.794, 17.577], [-11.089, 14.089, 17.552], [-8.029, 13.474, 17.534], [-1.258, 1.733, 17.572], [-0.122, 6.589, 17.599], [-7.426, 9.685, 18.299], [-4.406, 9.05, 18.31], [-6.126, 14.685, 18.271], [0.69, 2.955, 18.293], [-9.161, 15.322, 18.268], [-2.497, 3.522, 18.31], [-1.306, 8.419, 18.329], [-3.766, 11.529, 18.977], [-5.024, 6.573, 18.979], [-6.803, 12.184, 18.961], [0.091, 0.51, 18.935], [-9.781, 12.838, 18.937], [1.271, 5.397, 18.938], [-1.908, 5.976, 18.969], [-2.63, 9.663, 19.692], [-3.835, 4.744, 19.684], [-5.688, 10.306, 19.693], [-7.402, 15.952, 19.656], [-8.71, 10.944, 19.675], [2.476, 3.598, 19.653], [-0.681, 4.17, 19.649], [-7.669, 8.81, 20.508], [-4.614, 8.178, 20.506], [-6.377, 13.801, 20.462], [0.47, 2.1, 20.507], [-9.383, 14.448, 20.462], [-2.689, 2.66, 20.506], [-1.515, 7.561, 20.537], [-6.537, 6.952, 21.227], [-3.468, 6.341, 21.236], [-5.297, 11.915, 21.215], [-11.302, 13.229, 21.198], [-8.285, 12.563, 21.178], [2.849, 5.181, 21.218], [-0.3, 5.748, 21.224], [-2.862, 8.803, 21.891], [0.291, 8.202, 21.882], [-5.907, 9.425, 21.889], [-7.635, 15.078, 21.847], [-8.976, 10.067, 21.875], [2.29, 2.728, 21.858], [-0.904, 3.311, 21.863], [-3.989, 10.676, 22.605], [-5.24, 5.694, 22.613], [-7.055, 11.27, 22.601], [-8.742, 16.946, 22.591], [-10.033, 11.965, 22.597], [1.055, 4.517, 22.582], [-2.088, 5.142, 22.59], [-6.336, 7.84, 23.44], [-3.242, 7.201, 23.455], [-5.099, 12.781, 23.427], [-11.034, 14.11, 23.425], [-8.056, 13.443, 23.338], [-1.25, 1.73, 23.44], [-0.097, 6.62, 23.444], [-7.532, 9.685, 24.14], [-4.398, 9.062, 24.114], [-6.194, 14.672, 24.114], [0.709, 2.939, 24.18], [-9.065, 15.326, 24.127], [-2.483, 3.54, 24.107], [-1.336, 8.434, 24.173]]}, "structure_relaxed_in_r2scan": {"lattice_angstrom": [[4.319, 4.319, 0.0], [-12.957, 12.957, 0.0], [0.904, -0.059, 41.775]], "species": ["Ni", "Ni", "Ni", "Ni", "Ni", "Ni", "Ni", "Si", "Si", "Si", "Si", "Si", "Si", "Si", "Si", "Si", "Si", "Si", "Si", "Si", "Si", "Ni", "Ni", "Ni", "Ni", "Ni", "Ni", "Ni", "Ni", "Ni", "Ni", "Ni", "Ni", "Ni", "Ni", "As", "As", "As", "As", "As", "As", "In", "In", "In", "In", "In", "In", "In", "As", "As", "As", "As", "As", "As", "In", "In", "In", "In", "In", "In", "As", "As", "As", "As", "As", "As", "In", "In", "In", "In", "In", "In", "As", "As", "As", "As", "As", "As", "In", "In", "In", "In", "In", "In", "As", "As", "As", "As", "As", "As", "In", "In", "In", "In", "In", "In", "As", "As", "As", "As", "As", "As", "In", "In", "In", "In", "In", "In", "As", "As", "As", "As", "As", "As", "In", "In", "In", "In", "In", "In", "As", "As", "As", "As", "As", "As", "In", "In", "In", "In", "In", "In", "In", "As", "As", "As", "As", "As", "As", "Ni", "Ni", "Ni", "Ni", "Ni", "Ni", "Ni", "Ni", "Ni", "Ni", "Ni", "Ni", "Ni", "Ni", "Si", "Si", "Si", "Si", "Si", "Si", "Si", "Si", "Si", "Si", "Si", "Si", "Si", "Si", "Ni", "Ni", "Ni", "Ni", "Ni", "Ni", "Ni", "Ni", "Ni", "Ni", "Ni", "Ni", "Ni", "Ni", "Si", "Si", "Si", "Si", "Si", "Si", "Si", "Si", "Si", "Si", "Si", "Si", "Si", "Si", "Ni", "Ni", "Ni", "Ni", "Ni", "Ni", "Ni", "Ni", "Ni", "Ni", "Ni", "Ni", "Ni", "Ni", "Si", "Si", "Si", "Si", "Si", "Si", "Si", "Si", "Si", "Si", "Si", "Si", "Si", "Si", "Ni", "Ni", "Ni", "Ni", "Ni", "Ni", "Ni", "Ni", "Ni", "Ni", "Ni", "Ni", "Ni", "Ni", "Si", "Si", "Si", "Si", "Si", "Si", "Si", "Si", "Si", "Si", "Si", "Si", "Si", "Si", "Ni", "Ni", "Ni", "Ni", "Ni", "Ni", "Ni"], "cartesian_positions_angstrom": [[0.369, 5.414, -17.044], [-7.782, 12.232, -17.017], [-5.958, 6.613, -16.995], [3.552, 4.929, -17.024], [-10.621, 12.899, -16.998], [-4.696, 11.62, -16.967], [-2.817, 6.071, -16.994], [-6.667, 10.378, -16.304], [-9.689, 10.957, -16.2], [1.624, 3.629, -16.317], [-1.585, 4.246, -16.299], [-4.797, 4.768, -16.281], [-8.233, 16.078, -16.204], [-3.542, 9.74, -16.208], [0.759, 7.023, -15.583], [-5.597, 8.265, -15.534], [-10.105, 14.502, -15.458], [-7.436, 13.862, -15.405], [-0.342, 2.117, -15.266], [-8.706, 8.725, -15.176], [-2.479, 7.53, -15.21], [1.972, 5.264, -14.888], [-11.921, 13.32, -14.785], [-9.175, 12.575, -14.77], [-4.523, 6.412, -14.818], [-6.439, 11.962, -14.751], [-1.034, 5.756, -14.693], [-3.004, 11.31, -14.665], [-6.795, 9.543, -14.176], [-10.074, 10.174, -14.127], [-3.985, 8.905, -14.133], [-1.941, 3.405, -14.191], [-0.453, 8.169, -14.128], [1.68, 2.867, -14.127], [-8.576, 15.268, -13.96], [3.555, 4.453, -13.364], [-3.125, 5.332, -13.368], [-4.921, 10.901, -13.25], [-8.252, 11.158, -13.102], [-0.038, 3.918, -12.998], [-0.064, 6.45, -12.516], [-2.064, 9.393, -12.512], [-5.692, 7.82, -12.473], [-6.851, 15.165, -11.875], [-10.447, 15.028, -11.774], [-1.901, 2.087, -11.53], [-6.523, 11.053, -11.014], [-2.217, 6.214, -10.926], [-10.772, 12.925, -10.16], [-6.515, 8.656, -9.98], [2.222, 4.191, -10.009], [-2.225, 8.623, -9.912], [-6.502, 13.34, -9.861], [-2.138, 3.996, -9.65], [-12.898, 12.953, -8.504], [-8.705, 13.009, -8.442], [-4.348, 13.028, -8.382], [-4.407, 8.681, -8.402], [0.148, 4.25, -8.351], [-0.082, 8.576, -8.32], [-8.63, 10.865, -6.872], [-8.642, 15.152, -6.886], [-4.326, 6.491, -6.886], [-4.323, 10.837, -6.88], [0.025, 2.086, -6.861], [-0.01, 6.414, -6.836], [-2.16, 10.797, -5.344], [-6.478, 10.797, -5.344], [2.16, 6.478, -5.344], [-2.16, 6.478, -5.344], [-10.797, 10.797, -5.344], [2.16, 2.16, -5.344], [-6.478, 8.638, -3.818], [-6.478, 12.957, -3.818], [-2.16, 4.319, -3.818], [-2.16, 8.638, -3.818], [-10.797, 12.957, -3.818], [2.16, 4.319, -3.818], [0.0, 8.638, -2.29], [-4.319, 8.638, -2.29], [-8.638, 17.276, -2.29], [0.0, 4.319, -2.29], [-4.319, 12.957, -2.29], [-8.638, 12.957, -2.29], [-4.319, 6.478, -0.764], [-4.319, 10.797, -0.764], [0.0, 2.16, -0.764], [0.0, 6.478, -0.764], [-8.638, 10.797, -0.764], [-8.638, 15.116, -0.764], [2.16, 6.478, 0.764], [-2.16, 6.478, 0.764], [-10.797, 10.797, 0.764], [2.16, 2.16, 0.764], [-2.16, 10.797, 0.764], [-6.478, 10.797, 0.764], [-2.16, 4.319, 2.29], [-2.16, 8.638, 2.29], [-10.797, 12.957, 2.29], [2.16, 4.319, 2.29], [-6.478, 8.638, 2.29], [-6.478, 12.957, 2.29], [-8.638, 17.276, 3.818], [0.0, 4.319, 3.818], [-4.319, 12.957, 3.818], [-8.638, 12.957, 3.818], [0.0, 8.638, 3.818], [-4.319, 8.638, 3.818], [0.0, 2.16, 5.344], [0.0, 6.478, 5.344], [-8.638, 10.797, 5.344], [-8.638, 15.116, 5.344], [-4.319, 6.478, 5.344], [-4.319, 10.797, 5.344], [-10.822, 10.78, 6.831], [2.144, 2.111, 6.883], [-2.157, 10.848, 6.861], [-6.454, 10.755, 6.831], [2.153, 6.496, 6.93], [-2.144, 6.502, 6.934], [-6.31, 12.925, 8.33], [-1.969, 8.75, 8.437], [-6.564, 8.67, 8.409], [-11.065, 12.876, 8.402], [2.192, 4.26, 8.429], [-2.144, 4.345, 8.528], [-8.692, 12.419, 9.393], [-4.255, 9.025, 9.708], [0.098, 4.124, 10.034], [-8.631, 9.594, 10.067], [-4.203, 4.648, 10.258], [-8.836, 16.796, 10.286], [-5.513, 11.225, 11.106], [-1.179, 2.061, 11.517], [-3.354, 7.136, 11.583], [-6.534, 7.562, 11.601], [-11.063, 14.019, 11.686], [-0.184, 6.285, 11.744], [-7.876, 13.66, 11.585], [-9.226, 15.371, 12.456], [-4.566, 8.999, 12.495], [0.791, 2.964, 12.525], [-7.347, 9.571, 12.498], [-1.226, 8.279, 12.528], [-5.939, 14.583, 12.469], [-2.746, 3.463, 12.567], [-0.054, 0.602, 13.131], [-9.601, 12.883, 13.142], [-2.074, 5.95, 13.224], [1.334, 5.385, 13.263], [-5.042, 6.551, 13.196], [-6.839, 12.196, 13.154], [-3.855, 11.501, 13.257], [-7.298, 16.063, 13.566], [-0.724, 4.215, 13.671], [-2.648, 9.659, 13.696], [-8.609, 10.938, 13.784], [2.493, 3.6, 13.86], [-3.932, 4.726, 13.924], [-5.75, 10.33, 13.881], [0.468, 2.121, 14.663], [-9.3, 14.482, 14.635], [-6.304, 13.828, 14.552], [-4.636, 8.168, 14.65], [-1.561, 7.534, 14.718], [-7.658, 8.79, 14.685], [-2.715, 2.673, 14.741], [-11.278, 13.206, 15.311], [-6.529, 6.902, 15.394], [-0.355, 5.713, 15.418], [-8.218, 12.575, 15.368], [-5.301, 11.929, 15.399], [2.845, 5.195, 15.414], [-3.502, 6.333, 15.442], [-2.903, 8.791, 16.046], [0.229, 8.178, 16.118], [-5.883, 9.407, 16.09], [-7.531, 15.06, 15.998], [-8.954, 10.083, 16.06], [2.278, 2.717, 16.04], [-0.896, 3.305, 16.034], [-3.982, 10.667, 16.753], [-5.254, 5.688, 16.788], [-7.02, 11.287, 16.766], [-8.723, 16.913, 16.69], [-9.991, 11.997, 16.721], [1.059, 4.546, 16.728], [-2.121, 5.107, 16.754], [-6.335, 7.805, 17.598], [-3.263, 7.197, 17.608], [-5.068, 12.788, 17.575], [-11.102, 14.082, 17.556], [-8.032, 13.471, 17.528], [-1.277, 1.722, 17.588], [-0.148, 6.576, 17.637], [-7.457, 9.688, 18.288], [-4.405, 9.06, 18.297], [-6.124, 14.691, 18.258], [0.688, 2.954, 18.284], [-9.152, 15.329, 18.251], [-2.508, 3.528, 18.304], [-1.334, 8.424, 18.322], [-3.79, 11.54, 18.982], [-5.028, 6.577, 18.995], [-6.82, 12.183, 18.969], [0.085, 0.515, 18.945], [-9.775, 12.85, 18.94], [1.269, 5.402, 18.966], [-1.936, 5.984, 18.999], [-2.646, 9.671, 19.682], [-3.865, 4.725, 19.676], [-5.711, 10.3, 19.677], [-7.402, 15.957, 19.642], [-8.728, 10.944, 19.674], [2.47, 3.59, 19.638], [-0.692, 4.164, 19.631], [-7.665, 8.813, 20.519], [-4.609, 8.189, 20.5], [-6.375, 13.797, 20.457], [0.489, 2.097, 20.516], [-9.358, 14.46, 20.458], [-2.674, 2.67, 20.518], [-1.521, 7.563, 20.551], [-6.534, 6.953, 21.208], [-3.488, 6.331, 21.21], [-5.298, 11.906, 21.192], [-11.262, 13.22, 21.18], [-8.287, 12.562, 21.164], [2.854, 5.172, 21.194], [-0.294, 5.739, 21.198], [-2.875, 8.806, 21.889], [0.281, 8.192, 21.882], [-5.894, 9.424, 21.893], [-7.61, 15.075, 21.853], [-8.99, 10.064, 21.874], [2.309, 2.721, 21.86], [-0.889, 3.306, 21.861], [-3.98, 10.688, 22.592], [-5.247, 5.697, 22.598], [-7.05, 11.269, 22.588], [-8.72, 16.956, 22.564], [-10.018, 11.969, 22.601], [1.068, 4.525, 22.562], [-2.091, 5.14, 22.55], [-6.353, 7.842, 23.444], [-3.273, 7.189, 23.43], [-5.101, 12.779, 23.43], [-11.04, 14.12, 23.438], [-8.055, 13.443, 23.339], [-1.255, 1.728, 23.428], [-0.126, 6.61, 23.447], [-7.536, 9.699, 24.118], [-4.394, 9.07, 24.087], [-6.191, 14.68, 24.102], [0.698, 2.956, 24.154], [-9.05, 15.341, 24.098], [-2.495, 3.546, 24.068], [-1.374, 8.438, 24.132]]}}, {"contact_face": "(101)", "contact_strains_percent": [4.5, -5.9], "area_angstrom2": 74.6, "formula": "As35In33Ni48Si41", "electron_barrier_eV": -0.47, "hole_barrier_eV": 0.72, "interface_energy_J_per_m2": 1.26, "rough_electron_barriers_at_the_semiconductors_upper_and_lower_faces_from_the_field_in_its_middle_eV": [-0.53, -0.41], "k_mesh": [4, 4, 1], "largest_force_eV_per_angstrom": 0.052, "relaxation_settled": true, "thickest_mixed_layer_angstrom": 0.0, "contact_atoms": 89, "contact_atoms_over_3.6_angstrom_from_the_semiconductors": 55, "structure_from_the_learned_potential": {"lattice_angstrom": [[-8.638, 0.0, 0.0], [-4.319, -8.638, 0.0], [-2.714, -0.828, 39.622]], "species": ["Si", "Si", "Si", "Si", "Si", "Si", "Si", "Si", "Si", "Ni", "Ni", "Ni", "Ni", "Ni", "Ni", "Ni", "Ni", "Ni", "Ni", "Si", "Ni", "Ni", "Si", "Si", "As", "As", "In", "As", "In", "In", "In", "In", "As", "As", "As", "As", "In", "In", "In", "In", "As", "As", "As", "As", "In", "In", "In", "In", "As", "As", "As", "As", "In", "In", "In", "In", "As", "As", "As", "As", "In", "In", "In", "In", "As", "As", "As", "As", "In", "In", "In", "In", "As", "As", "As", "As", "In", "In", "In", "In", "As", "As", "As", "As", "In", "In", "In", "As", "In", "As", "As", "As", "Si", "Si", "Ni", "Ni", "Ni", "Ni", "Ni", "Ni", "Ni", "Ni", "Ni", "Ni", "Ni", "Ni", "Si", "Si", "Si", "Si", "Si", "Si", "Si", "Si", "Si", "Si", "Si", "Si", "Ni", "Ni", "Ni", "Ni", "Ni", "Ni", "Ni", "Ni", "Ni", "Ni", "Ni", "Ni", "Si", "Si", "Si", "Si", "Si", "Si", "Si", "Si", "Si", "Si", "Si", "Si", "Ni", "Ni", "Ni", "Ni", "Ni", "Ni", "Ni", "Ni", "Ni", "Ni", "Ni", "Ni", "Si", "Si", "Si"], "cartesian_positions_angstrom": [[-5.816, -2.946, -17.345], [-4.619, -5.746, -17.31], [-7.47, -0.073, -17.166], [-3.446, -3.756, -16.463], [-10.803, -6.542, -16.401], [-4.738, -0.793, -16.366], [-6.428, -8.183, -15.884], [-7.706, -5.209, -15.88], [-8.94, -2.411, -15.724], [-2.536, -1.813, -15.78], [-9.934, -4.502, -15.763], [-6.731, -1.786, -15.7], [-8.617, -7.266, -15.684], [-4.326, -7.305, -15.647], [-5.575, -4.45, -15.632], [-6.562, -6.491, -14.299], [-7.656, -3.657, -14.234], [-3.49, -3.819, -14.235], [-1.014, -0.62, -14.208], [-7.496, -0.102, -14.317], [-5.268, -0.513, -14.102], [-10.874, -6.64, -14.126], [-5.524, -2.818, -13.912], [-4.447, -5.804, -13.87], [-3.204, -1.576, -13.506], [-8.609, -7.241, -13.272], [-9.847, -4.488, -13.128], [-8.648, -2.047, -12.64], [-6.173, -6.469, -11.685], [-11.499, -6.696, -11.552], [-6.271, -2.173, -11.431], [-2.215, -2.081, -11.047], [-10.874, -4.482, -9.991], [-6.484, -4.408, -10.004], [-6.436, -0.008, -9.92], [-6.434, -8.425, -9.86], [-8.66, -4.36, -8.472], [-4.375, -4.355, -8.387], [-8.623, -8.561, -8.359], [-8.582, -0.037, -8.351], [-4.308, -6.498, -6.862], [-8.642, -6.436, -6.852], [-8.644, -2.219, -6.903], [-4.316, -2.152, -6.917], [-6.478, -2.16, -5.344], [-2.16, -2.16, -5.344], [-6.478, -6.478, -5.344], [-10.797, -6.478, -5.344], [-6.478, 0.0, -3.818], [-2.16, 0.0, -3.818], [-6.478, -4.319, -3.818], [-2.16, -4.319, -3.818], [-4.319, -4.319, -2.29], [-8.638, -4.319, -2.29], [-8.638, 0.0, -2.29], [-4.319, 0.0, -2.29], [-4.319, -2.16, -0.764], [-8.638, -2.16, -0.764], [-4.319, -6.478, -0.764], [-8.638, -6.478, -0.764], [-10.797, -6.478, 0.764], [-6.478, -6.478, 0.764], [-6.478, -2.16, 0.764], [-2.16, -2.16, 0.764], [-2.16, -4.319, 2.29], [-6.478, -4.319, 2.29], [-6.478, 0.0, 2.29], [-2.16, 0.0, 2.29], [-4.319, 0.0, 3.818], [0.0, 0.0, 3.818], [-4.319, -4.319, 3.818], [-8.638, -4.319, 3.818], [-8.638, -6.478, 5.344], [-4.319, -6.478, 5.344], [-4.319, -2.16, 5.344], [-8.638, -2.16, 5.344], [-2.171, -2.112, 6.87], [-6.481, -2.154, 6.811], [-10.779, -6.412, 6.861], [-6.485, -6.48, 6.871], [-6.413, -4.29, 8.333], [-2.205, -4.28, 8.395], [-6.633, -8.593, 8.475], [-6.41, -0.043, 8.433], [-8.664, -0.08, 9.708], [-8.583, -4.099, 9.764], [-4.321, -3.843, 9.966], [-5.326, -1.258, 10.314], [-7.326, -8.577, 11.148], [-1.472, -2.631, 11.559], [-8.51, -5.985, 11.642], [-4.059, -7.072, 11.94], [-7.092, -1.566, 12.106], [-5.595, -4.38, 12.33], [-0.581, -0.612, 12.285], [-7.814, -3.705, 12.387], [-6.32, -6.495, 12.455], [-3.484, -3.571, 12.522], [-5.098, -0.604, 12.574], [-10.582, -6.492, 12.63], [-11.603, -8.497, 13.834], [-5.91, -2.678, 13.866], [-1.522, -2.619, 13.897], [-4.334, -5.634, 13.903], [-7.235, -8.449, 13.939], [-8.618, -5.62, 13.981], [-3.8, -1.876, 14.041], [-10.862, -4.773, 14.063], [-9.466, -7.717, 14.188], [-0.73, -0.595, 14.571], [-7.989, -3.515, 14.644], [-6.416, -6.455, 14.704], [-5.394, -4.299, 15.444], [-6.896, -1.401, 15.489], [-3.911, -7.227, 15.512], [-3.824, -0.178, 16.08], [-9.596, -5.926, 16.09], [-2.468, -3.009, 16.022], [-10.384, -8.046, 16.289], [-3.193, -5.148, 16.212], [-4.691, -2.256, 16.23], [-6.003, -8.065, 16.313], [-7.482, -5.123, 16.268], [-8.999, -2.183, 16.256], [-8.34, -7.168, 17.735], [-9.835, -4.219, 17.688], [-2.6, -1.398, 17.738], [-3.991, -7.142, 17.773], [-5.472, -4.224, 17.725], [-6.896, -1.347, 17.769], [-6.231, -6.35, 17.908], [-7.706, -3.442, 17.894], [-0.475, -0.611, 17.99], [-3.272, -5.067, 18.47], [-4.699, -2.203, 18.507], [-10.431, -7.971, 18.552], [-3.608, -0.116, 19.38], [-9.405, -5.836, 19.296], [-2.188, -2.98, 19.36], [-4.977, -7.483, 19.893], [-6.395, -4.582, 19.864], [-7.809, -1.702, 19.96], [-7.21, -6.683, 20.054], [-8.61, -3.82, 20.042], [-1.408, -0.96, 20.139], [-11.505, -6.65, 20.108], [-4.274, -3.806, 20.117], [-5.69, -0.928, 20.158], [-5.174, -5.841, 21.51], [-6.49, -2.948, 21.547], [-8.11, -0.013, 21.617], [-9.482, -5.74, 21.567], [-2.128, -2.957, 21.628], [-3.748, -0.005, 21.64], [-3.063, -5.01, 21.773], [-4.345, -2.174, 21.788], [-10.309, -7.848, 21.787]]}, "structure_relaxed_in_r2scan": {"lattice_angstrom": [[-8.638, 0.0, 0.0], [-4.319, -8.638, 0.0], [-2.685, -0.825, 39.635]], "species": ["Si", "Si", "Si", "Si", "Si", "Si", "Si", "Si", "Si", "Ni", "Ni", "Ni", "Ni", "Ni", "Ni", "Ni", "Ni", "Ni", "Ni", "Si", "Ni", "Ni", "Si", "Si", "As", "As", "In", "As", "In", "In", "In", "In", "As", "As", "As", "As", "In", "In", "In", "In", "As", "As", "As", "As", "In", "In", "In", "In", "As", "As", "As", "As", "In", "In", "In", "In", "As", "As", "As", "As", "In", "In", "In", "In", "As", "As", "As", "As", "In", "In", "In", "In", "As", "As", "As", "As", "In", "In", "In", "In", "As", "As", "As", "As", "In", "In", "In", "As", "In", "As", "As", "As", "Si", "Si", "Ni", "Ni", "Ni", "Ni", "Ni", "Ni", "Ni", "Ni", "Ni", "Ni", "Ni", "Ni", "Si", "Si", "Si", "Si", "Si", "Si", "Si", "Si", "Si", "Si", "Si", "Si", "Ni", "Ni", "Ni", "Ni", "Ni", "Ni", "Ni", "Ni", "Ni", "Ni", "Ni", "Ni", "Si", "Si", "Si", "Si", "Si", "Si", "Si", "Si", "Si", "Si", "Si", "Si", "Ni", "Ni", "Ni", "Ni", "Ni", "Ni", "Ni", "Ni", "Ni", "Ni", "Ni", "Ni", "Si", "Si", "Si"], "cartesian_positions_angstrom": [[-5.792, -2.939, -17.344], [-4.609, -5.762, -17.31], [-7.476, -0.081, -17.186], [-3.43, -3.746, -16.481], [-10.788, -6.542, -16.397], [-4.733, -0.787, -16.386], [-6.417, -8.179, -15.894], [-7.685, -5.202, -15.877], [-8.936, -2.367, -15.704], [-2.526, -1.792, -15.801], [-9.916, -4.485, -15.784], [-6.743, -1.756, -15.743], [-8.586, -7.268, -15.714], [-4.309, -7.315, -15.669], [-5.542, -4.458, -15.635], [-6.535, -6.504, -14.295], [-7.66, -3.63, -14.267], [-3.489, -3.773, -14.264], [-1.042, -0.589, -14.183], [-7.519, -0.123, -14.305], [-5.276, -0.469, -14.147], [-10.866, -6.67, -14.125], [-5.535, -2.776, -13.918], [-4.407, -5.776, -13.939], [-3.224, -1.558, -13.508], [-8.596, -7.221, -13.284], [-9.837, -4.479, -13.164], [-8.646, -2.017, -12.61], [-6.07, -6.504, -11.714], [-11.554, -6.673, -11.563], [-6.28, -2.219, -11.428], [-2.206, -2.091, -11.069], [-10.898, -4.481, -9.96], [-6.491, -4.446, -10.001], [-6.423, -0.008, -9.938], [-6.445, -8.435, -9.848], [-8.667, -4.368, -8.481], [-4.391, -4.353, -8.377], [-8.629, -8.555, -8.362], [-8.572, -0.044, -8.376], [-4.313, -6.508, -6.848], [-8.644, -6.435, -6.833], [-8.643, -2.219, -6.891], [-4.322, -2.146, -6.894], [-6.478, -2.16, -5.344], [-2.16, -2.16, -5.344], [-6.478, -6.478, -5.344], [-10.797, -6.478, -5.344], [-6.478, 0.0, -3.818], [-2.16, 0.0, -3.818], [-6.478, -4.319, -3.818], [-2.16, -4.319, -3.818], [-4.319, -4.319, -2.29], [-8.638, -4.319, -2.29], [-8.638, 0.0, -2.29], [-4.319, 0.0, -2.29], [-4.319, -2.16, -0.764], [-8.638, -2.16, -0.764], [-4.319, -6.478, -0.764], [-8.638, -6.478, -0.764], [-10.797, -6.478, 0.764], [-6.478, -6.478, 0.764], [-6.478, -2.16, 0.764], [-2.16, -2.16, 0.764], [-2.16, -4.319, 2.29], [-6.478, -4.319, 2.29], [-6.478, 0.0, 2.29], [-2.16, 0.0, 2.29], [-4.319, 0.0, 3.818], [0.0, 0.0, 3.818], [-4.319, -4.319, 3.818], [-8.638, -4.319, 3.818], [-8.638, -6.478, 5.344], [-4.319, -6.478, 5.344], [-4.319, -2.16, 5.344], [-8.638, -2.16, 5.344], [-2.171, -2.101, 6.888], [-6.482, -2.139, 6.838], [-10.785, -6.433, 6.877], [-6.482, -6.486, 6.884], [-6.412, -4.291, 8.333], [-2.207, -4.283, 8.385], [-6.638, -8.589, 8.474], [-6.404, -0.039, 8.461], [-8.669, -0.156, 9.741], [-8.6, -4.092, 9.784], [-4.318, -3.898, 9.978], [-5.334, -1.319, 10.343], [-7.352, -8.586, 11.184], [-1.526, -2.619, 11.532], [-8.496, -5.984, 11.622], [-4.071, -7.077, 11.978], [-7.095, -1.561, 12.098], [-5.646, -4.402, 12.309], [-0.583, -0.619, 12.294], [-7.856, -3.668, 12.394], [-6.321, -6.521, 12.475], [-3.534, -3.566, 12.535], [-5.08, -0.642, 12.606], [-10.585, -6.477, 12.598], [-11.609, -8.494, 13.846], [-5.906, -2.702, 13.881], [-1.491, -2.639, 13.88], [-4.351, -5.617, 13.918], [-7.251, -8.45, 13.963], [-8.614, -5.624, 13.976], [-3.779, -1.887, 14.046], [-10.868, -4.778, 14.048], [-9.476, -7.711, 14.167], [-0.73, -0.601, 14.585], [-7.976, -3.519, 14.647], [-6.424, -6.466, 14.716], [-5.41, -4.296, 15.45], [-6.884, -1.401, 15.484], [-3.933, -7.21, 15.507], [-3.836, -0.185, 16.089], [-9.612, -5.917, 16.07], [-2.451, -3.005, 16.008], [-10.402, -8.026, 16.285], [-3.19, -5.131, 16.219], [-4.666, -2.268, 16.244], [-6.021, -8.058, 16.325], [-7.495, -5.119, 16.269], [-8.982, -2.19, 16.266], [-8.344, -7.157, 17.732], [-9.824, -4.216, 17.682], [-2.581, -1.41, 17.745], [-3.987, -7.137, 17.77], [-5.452, -4.233, 17.726], [-6.888, -1.354, 17.767], [-6.227, -6.344, 17.906], [-7.685, -3.452, 17.903], [-0.463, -0.606, 17.983], [-3.261, -5.068, 18.485], [-4.69, -2.208, 18.518], [-10.424, -7.977, 18.549], [-3.595, -0.102, 19.361], [-9.395, -5.82, 19.292], [-2.162, -2.988, 19.354], [-4.974, -7.486, 19.901], [-6.369, -4.579, 19.877], [-7.802, -1.694, 19.97], [-7.198, -6.67, 20.063], [-8.582, -3.814, 20.048], [-1.404, -0.953, 20.136], [-11.489, -6.657, 20.101], [-4.25, -3.804, 20.134], [-5.678, -0.912, 20.157], [-5.13, -5.85, 21.52], [-6.446, -2.933, 21.547], [-8.079, -0.002, 21.614], [-9.442, -5.726, 21.563], [-2.078, -2.981, 21.602], [-3.729, -0.004, 21.626], [-3.021, -5.017, 21.774], [-4.291, -2.172, 21.798], [-10.271, -7.827, 21.789]]}}, {"contact_face": "(001)", "contact_strains_percent": [-3.8, -5.4], "area_angstrom2": 93.3, "formula": "As45In40Ni60Si48", "electron_barrier_eV": -0.3, "hole_barrier_eV": 0.55, "interface_energy_J_per_m2": 1.31, "k_mesh": [4, 4, 1], "largest_force_eV_per_angstrom": 0.093, "relaxation_settled": true, "thickest_mixed_layer_angstrom": 0.0, "contact_atoms": 108, "contact_atoms_over_3.6_angstrom_from_the_semiconductors": 65, "structure_from_the_learned_potential": {"lattice_angstrom": [[4.319, 8.638, 0.0], [-8.638, 4.319, 0.0], [-0.43, 4.231, 38.846]], "species": ["Ni", "Ni", "Ni", "Ni", "Ni", "Ni", "Si", "Si", "Si", "Si", "Si", "Si", "Si", "Si", "Si", "Si", "Si", "Si", "Ni", "Ni", "Ni", "Ni", "Ni", "Ni", "Ni", "Ni", "Ni", "Ni", "Ni", "Ni", "As", "As", "As", "As", "As", "In", "In", "In", "In", "In", "As", "As", "As", "As", "As", "In", "In", "In", "In", "In", "As", "As", "As", "As", "As", "In", "In", "In", "In", "In", "As", "As", "As", "As", "As", "In", "In", "In", "In", "In", "As", "As", "As", "As", "As", "In", "In", "In", "In", "In", "As", "As", "As", "As", "As", "In", "In", "In", "In", "In", "As", "As", "As", "As", "As", "In", "In", "In", "In", "In", "As", "As", "As", "As", "As", "In", "In", "In", "In", "In", "As", "As", "As", "As", "As", "Ni", "Ni", "Ni", "Ni", "Ni", "Ni", "Ni", "Ni", "Si", "Ni", "Ni", "Si", "Ni", "Si", "Si", "Si", "Si", "Si", "Ni", "Si", "Si", "Si", "Si", "Si", "Ni", "Ni", "Ni", "Ni", "Ni", "Ni", "Ni", "Ni", "Ni", "Ni", "Ni", "Ni", "Si", "Si", "Si", "Si", "Si", "Si", "Si", "Si", "Si", "Si", "Si", "Si", "Ni", "Ni", "Ni", "Ni", "Ni", "Ni", "Ni", "Ni", "Ni", "Ni", "Ni", "Ni", "Si", "Si", "Si", "Si", "Si", "Si", "Si", "Si", "Si", "Si", "Si", "Si", "Ni", "Ni", "Ni", "Ni", "Ni", "Ni"], "cartesian_positions_angstrom": [[-4.202, 2.731, -16.93], [2.993, 6.329, -16.861], [0.128, 0.533, -16.844], [1.612, 3.433, -16.78], [-2.73, 5.599, -16.774], [-1.268, 8.438, -16.801], [-1.895, 10.552, -16.156], [-0.47, 2.644, -16.089], [2.375, 8.435, -16.07], [-3.295, 7.702, -16.008], [-4.784, 4.802, -16.036], [0.98, 5.551, -15.937], [-4.178, 9.974, -15.344], [-2.914, 2.166, -15.213], [-7.17, 4.088, -15.2], [-1.315, 4.865, -15.081], [-5.645, 7.111, -15.03], [0.1, 7.726, -15.032], [-0.54, 9.785, -14.62], [0.945, 1.898, -14.587], [3.735, 7.608, -14.494], [2.42, 4.948, -14.39], [-1.98, 6.913, -14.384], [-3.343, 4.289, -14.367], [-4.011, 8.278, -13.94], [1.722, 8.998, -13.978], [-1.232, 2.864, -13.92], [-2.633, 10.887, -13.928], [-5.595, 5.054, -13.911], [0.204, 5.91, -13.686], [0.813, 3.735, -13.075], [-4.735, 2.814, -13.046], [-0.46, 0.775, -12.975], [-3.864, 6.261, -12.886], [-4.593, 10.23, -12.741], [-1.46, 6.438, -11.629], [1.657, 6.525, -11.509], [-2.394, 2.281, -11.517], [-6.31, 6.41, -11.464], [-2.314, 10.763, -11.198], [2.037, 8.693, -9.98], [-6.444, 8.655, -9.946], [-2.096, 4.39, -9.967], [-2.089, 8.49, -9.951], [-6.547, 4.349, -9.826], [-4.299, 8.621, -8.428], [0.043, 4.254, -8.405], [-4.282, 4.353, -8.413], [4.192, 8.644, -8.389], [-0.019, 8.64, -8.329], [0.006, 10.827, -6.879], [-4.314, 6.49, -6.876], [-4.318, 10.784, -6.9], [-0.012, 2.138, -6.856], [0.004, 6.439, -6.882], [2.16, 6.478, -5.344], [-2.16, 2.16, -5.344], [-2.16, 6.478, -5.344], [-2.16, 10.797, -5.344], [-6.478, 6.478, -5.344], [2.16, 8.638, -3.818], [-2.16, 4.319, -3.818], [-2.16, 8.638, -3.818], [-6.478, 4.319, -3.818], [2.16, 4.319, -3.818], [-4.319, 8.638, -2.29], [0.0, 0.0, -2.29], [0.0, 4.319, -2.29], [0.0, 8.638, -2.29], [-4.319, 4.319, -2.29], [-4.319, 10.797, -0.764], [0.0, 2.16, -0.764], [0.0, 6.478, -0.764], [-4.319, 2.16, -0.764], [-4.319, 6.478, -0.764], [-2.16, 6.478, 0.764], [-2.16, 10.797, 0.764], [-6.478, 6.478, 0.764], [2.16, 6.478, 0.764], [-2.16, 2.16, 0.764], [-2.16, 8.638, 2.29], [-6.478, 4.319, 2.29], [2.16, 4.319, 2.29], [2.16, 8.638, 2.29], [-2.16, 4.319, 2.29], [0.0, 4.319, 3.818], [0.0, 8.638, 3.818], [-4.319, 4.319, 3.818], [-4.319, 8.638, 3.818], [4.319, 8.638, 3.818], [0.0, 6.478, 5.344], [-4.319, 2.16, 5.344], [-4.319, 6.478, 5.344], [-4.319, 10.797, 5.344], [0.0, 2.16, 5.344], [-6.49, 6.58, 6.811], [2.143, 6.519, 6.876], [-2.158, 2.082, 6.887], [-2.138, 6.486, 6.878], [-2.145, 10.733, 6.85], [-6.353, 4.362, 8.228], [1.847, 8.588, 8.46], [-2.046, 4.32, 8.388], [1.876, 4.326, 8.449], [-2.218, 8.625, 8.492], [4.271, 8.637, 9.316], [-4.547, 8.486, 9.752], [-4.236, 4.438, 9.768], [-0.148, 4.42, 10.281], [-1.43, 8.712, 11.083], [-4.047, 10.912, 11.249], [1.33, 7.622, 11.319], [-0.303, 1.537, 11.482], [-4.299, 2.388, 11.476], [-3.738, 6.46, 11.651], [-4.148, 8.701, 12.388], [1.952, 9.656, 12.417], [0.415, 5.739, 12.463], [-4.611, 4.458, 12.51], [-2.116, 11.262, 12.592], [-0.961, 3.416, 12.654], [2.788, 6.341, 12.79], [-4.295, 12.662, 13.048], [-6.483, 8.425, 12.967], [-1.957, 7.153, 13.075], [-7.552, 6.436, 13.235], [-2.986, 3.009, 13.514], [-5.114, 6.686, 13.582], [0.161, 7.728, 13.621], [-6.507, 4.564, 13.826], [-3.795, 10.428, 13.841], [-1.203, 5.185, 13.915], [2.729, 8.814, 14.531], [0.694, 9.658, 14.52], [-3.422, 8.033, 14.577], [-1.416, 10.743, 14.703], [1.435, 5.722, 14.657], [-0.317, 2.938, 14.797], [-4.182, 4.978, 14.759], [-1.25, 8.479, 15.391], [-6.795, 7.885, 15.408], [-8.191, 5.139, 15.46], [-5.272, 11.103, 15.413], [-2.39, 6.118, 15.54], [-3.857, 3.013, 15.697], [-1.762, 1.885, 16.187], [-5.993, 4.06, 16.097], [1.109, 7.584, 15.982], [-3.193, 9.885, 16.038], [-0.227, 4.879, 16.094], [-4.64, 6.879, 16.143], [0.472, 9.646, 16.821], [-3.724, 11.975, 16.837], [-0.856, 6.913, 16.946], [-5.223, 9.045, 16.678], [-2.277, 4.123, 16.788], [-6.667, 6.115, 16.851], [-4.638, 3.339, 17.782], [-0.359, 1.209, 17.719], [-1.813, 9.111, 17.623], [2.559, 6.986, 17.611], [-3.215, 6.311, 17.76], [1.14, 4.061, 17.664], [-2.399, 11.18, 18.471], [1.915, 9.041, 18.461], [-3.826, 8.429, 18.432], [0.537, 6.182, 18.495], [-5.247, 5.453, 18.463], [-0.935, 3.347, 18.453], [-0.271, 10.053, 19.053], [-4.546, 12.298, 19.049], [-1.632, 7.336, 19.103], [-5.966, 9.461, 18.986], [-3.07, 4.428, 19.06], [-7.424, 6.534, 19.048], [-2.55, 2.3, 19.773], [-6.79, 4.413, 19.787], [0.416, 8.019, 19.878], [-3.961, 10.22, 19.863], [-1.044, 5.195, 19.82], [-5.376, 7.354, 19.745], [-1.629, 10.83, 20.682], [2.687, 8.689, 20.667], [-3.051, 8.017, 20.688], [1.315, 5.804, 20.702], [-4.486, 5.054, 20.671], [-0.187, 2.92, 20.651], [-3.915, 2.931, 21.474], [-8.215, 5.105, 21.35], [-0.981, 8.777, 21.492], [-5.307, 10.94, 21.51], [-2.465, 5.891, 21.412], [-6.77, 8.025, 21.394]]}, "structure_relaxed_in_r2scan": {"lattice_angstrom": [[4.319, 8.638, 0.0], [-8.638, 4.319, 0.0], [-0.415, 4.225, 38.802]], "species": ["Ni", "Ni", "Ni", "Ni", "Ni", "Ni", "Si", "Si", "Si", "Si", "Si", "Si", "Si", "Si", "Si", "Si", "Si", "Si", "Ni", "Ni", "Ni", "Ni", "Ni", "Ni", "Ni", "Ni", "Ni", "Ni", "Ni", "Ni", "As", "As", "As", "As", "As", "In", "In", "In", "In", "In", "As", "As", "As", "As", "As", "In", "In", "In", "In", "In", "As", "As", "As", "As", "As", "In", "In", "In", "In", "In", "As", "As", "As", "As", "As", "In", "In", "In", "In", "In", "As", "As", "As", "As", "As", "In", "In", "In", "In", "In", "As", "As", "As", "As", "As", "In", "In", "In", "In", "In", "As", "As", "As", "As", "As", "In", "In", "In", "In", "In", "As", "As", "As", "As", "As", "In", "In", "In", "In", "In", "As", "As", "As", "As", "As", "Ni", "Ni", "Ni", "Ni", "Ni", "Ni", "Ni", "Ni", "Si", "Ni", "Ni", "Si", "Ni", "Si", "Si", "Si", "Si", "Si", "Ni", "Si", "Si", "Si", "Si", "Si", "Ni", "Ni", "Ni", "Ni", "Ni", "Ni", "Ni", "Ni", "Ni", "Ni", "Ni", "Ni", "Si", "Si", "Si", "Si", "Si", "Si", "Si", "Si", "Si", "Si", "Si", "Si", "Ni", "Ni", "Ni", "Ni", "Ni", "Ni", "Ni", "Ni", "Ni", "Ni", "Ni", "Ni", "Si", "Si", "Si", "Si", "Si", "Si", "Si", "Si", "Si", "Si", "Si", "Si", "Ni", "Ni", "Ni", "Ni", "Ni", "Ni"], "cartesian_positions_angstrom": [[-4.2, 2.761, -16.881], [2.988, 6.336, -16.814], [0.123, 0.533, -16.818], [1.6, 3.434, -16.737], [-2.754, 5.589, -16.752], [-1.28, 8.43, -16.763], [-1.913, 10.554, -16.155], [-0.513, 2.652, -16.1], [2.356, 8.447, -16.063], [-3.319, 7.714, -16.008], [-4.836, 4.835, -16.05], [0.947, 5.562, -15.953], [-4.166, 9.957, -15.329], [-2.893, 2.14, -15.206], [-7.179, 4.096, -15.188], [-1.348, 4.881, -15.074], [-5.642, 7.114, -15.029], [0.1, 7.733, -15.013], [-0.538, 9.795, -14.64], [0.931, 1.917, -14.661], [3.726, 7.588, -14.501], [2.406, 4.98, -14.435], [-1.974, 6.941, -14.402], [-3.393, 4.252, -14.443], [-4.033, 8.267, -13.928], [1.729, 8.98, -13.946], [-1.241, 2.89, -13.902], [-2.637, 10.905, -13.916], [-5.619, 5.074, -13.894], [0.2, 5.904, -13.695], [0.828, 3.72, -13.108], [-4.76, 2.822, -13.057], [-0.387, 0.786, -13.012], [-3.854, 6.251, -12.879], [-4.567, 10.184, -12.722], [-1.46, 6.435, -11.676], [1.691, 6.483, -11.545], [-2.406, 2.306, -11.558], [-6.346, 6.403, -11.469], [-2.298, 10.767, -11.2], [2.06, 8.689, -10.028], [-6.427, 8.627, -9.926], [-2.085, 4.393, -9.958], [-2.083, 8.482, -9.967], [-6.535, 4.344, -9.807], [-4.277, 8.623, -8.425], [0.049, 4.244, -8.396], [-4.264, 4.351, -8.41], [4.194, 8.637, -8.403], [0.005, 8.642, -8.364], [0.008, 10.82, -6.874], [-4.314, 6.489, -6.866], [-4.316, 10.786, -6.886], [-0.012, 2.126, -6.846], [0.006, 6.446, -6.88], [2.16, 6.478, -5.344], [-2.16, 2.16, -5.344], [-2.16, 6.478, -5.344], [-2.16, 10.797, -5.344], [-6.478, 6.478, -5.344], [2.16, 8.638, -3.818], [-2.16, 4.319, -3.818], [-2.16, 8.638, -3.818], [-6.478, 4.319, -3.818], [2.16, 4.319, -3.818], [-4.319, 8.638, -2.29], [0.0, 0.0, -2.29], [0.0, 4.319, -2.29], [0.0, 8.638, -2.29], [-4.319, 4.319, -2.29], [-4.319, 10.797, -0.764], [0.0, 2.16, -0.764], [0.0, 6.478, -0.764], [-4.319, 2.16, -0.764], [-4.319, 6.478, -0.764], [-2.16, 6.478, 0.764], [-2.16, 10.797, 0.764], [-6.478, 6.478, 0.764], [2.16, 6.478, 0.764], [-2.16, 2.16, 0.764], [-2.16, 8.638, 2.29], [-6.478, 4.319, 2.29], [2.16, 4.319, 2.29], [2.16, 8.638, 2.29], [-2.16, 4.319, 2.29], [0.0, 4.319, 3.818], [0.0, 8.638, 3.818], [-4.319, 4.319, 3.818], [-4.319, 8.638, 3.818], [4.319, 8.638, 3.818], [0.0, 6.478, 5.344], [-4.319, 2.16, 5.344], [-4.319, 6.478, 5.344], [-4.319, 10.797, 5.344], [0.0, 2.16, 5.344], [-6.49, 6.583, 6.826], [2.148, 6.531, 6.894], [-2.157, 2.088, 6.89], [-2.141, 6.488, 6.894], [-2.145, 10.732, 6.872], [-6.398, 4.364, 8.235], [1.82, 8.618, 8.444], [-2.076, 4.325, 8.394], [1.861, 4.333, 8.461], [-2.215, 8.618, 8.517], [4.232, 8.612, 9.354], [-4.557, 8.502, 9.762], [-4.281, 4.448, 9.77], [-0.18, 4.427, 10.306], [-1.46, 8.721, 11.13], [-4.024, 10.906, 11.224], [1.388, 7.628, 11.411], [-0.263, 1.575, 11.484], [-4.309, 2.374, 11.465], [-3.753, 6.474, 11.643], [-4.13, 8.69, 12.418], [1.998, 9.675, 12.427], [0.429, 5.75, 12.498], [-4.64, 4.466, 12.497], [-2.129, 11.246, 12.593], [-0.954, 3.432, 12.673], [2.835, 6.296, 12.81], [-4.307, 12.652, 13.044], [-6.483, 8.392, 13.003], [-2.004, 7.16, 13.111], [-7.555, 6.408, 13.266], [-3.009, 3.008, 13.484], [-5.101, 6.679, 13.62], [0.111, 7.733, 13.629], [-6.501, 4.537, 13.856], [-3.781, 10.427, 13.87], [-1.193, 5.193, 13.933], [2.734, 8.801, 14.528], [0.702, 9.64, 14.515], [-3.423, 8.036, 14.635], [-1.415, 10.742, 14.707], [1.44, 5.721, 14.656], [-0.324, 2.934, 14.817], [-4.166, 4.965, 14.756], [-1.244, 8.491, 15.419], [-6.806, 7.876, 15.422], [-8.196, 5.123, 15.463], [-5.265, 11.098, 15.43], [-2.385, 6.089, 15.564], [-3.846, 3.003, 15.683], [-1.754, 1.863, 16.21], [-5.984, 4.054, 16.134], [1.112, 7.577, 16.001], [-3.182, 9.897, 16.077], [-0.218, 4.884, 16.12], [-4.643, 6.842, 16.164], [0.465, 9.644, 16.816], [-3.737, 11.988, 16.854], [-0.872, 6.919, 16.96], [-5.217, 9.03, 16.658], [-2.269, 4.101, 16.79], [-6.69, 6.113, 16.85], [-4.595, 3.321, 17.778], [-0.359, 1.202, 17.745], [-1.813, 9.115, 17.664], [2.574, 6.974, 17.622], [-3.208, 6.281, 17.768], [1.149, 4.05, 17.659], [-2.377, 11.227, 18.449], [1.9, 9.024, 18.448], [-3.846, 8.396, 18.405], [0.54, 6.186, 18.468], [-5.265, 5.424, 18.442], [-0.938, 3.345, 18.432], [-0.266, 10.073, 19.075], [-4.555, 12.293, 19.08], [-1.647, 7.319, 19.128], [-5.98, 9.444, 18.988], [-3.084, 4.417, 19.092], [-7.421, 6.547, 19.074], [-2.52, 2.28, 19.754], [-6.782, 4.412, 19.783], [0.416, 8.01, 19.856], [-3.944, 10.207, 19.811], [-1.026, 5.185, 19.789], [-5.356, 7.328, 19.727], [-1.643, 10.83, 20.682], [2.666, 8.693, 20.669], [-3.072, 8.018, 20.666], [1.312, 5.808, 20.694], [-4.502, 5.073, 20.683], [-0.203, 2.928, 20.64], [-3.898, 2.936, 21.416], [-8.214, 5.108, 21.294], [-0.987, 8.764, 21.44], [-5.293, 10.943, 21.443], [-2.454, 5.882, 21.356], [-6.768, 8.014, 21.341]]}}], "notes_on_the_results": {"notes": ["in cell 4 the two interfaces together are rich in the semiconductor's anions, as the search could choose among a face's endings and add atoms; a real contact with fewer to draw on could have another barrier", "at electron barriers under 0.11 eV the Fermi level is inside r²SCAN's own conduction band, whose electrons may hold the barrier up", "the search could add or remove atoms at the chemical potentials given, as if from a reservoir, and the interface energy includes what that gained; had the two crystals been their only source, with pure elements left over, the same cells would give 1.86 J/m², or less if those elements reacted in turn"]}, "run_times": ["structure search with the learned potential PET-MAD, 5 runs (156 to 258 atoms): 958 to 1,903 s each on 16 vCPUs (AMD EPYC).", "r²SCAN relaxation in our DFT code, 2 runs (235 to 258 atoms): 218 to 376 s each on 60 vCPUs (AMD EPYC).", "r²SCAN single point in our DFT code (235 atoms): 649 s on 60 vCPUs (AMD EPYC).", "r²SCAN single point in our DFT code, 3 runs (157 to 258 atoms): 326 to 570 s each on 60 vCPUs (AMD EPYC, Intel Xeon).", "r²SCAN relaxation in our DFT code, 2 runs (157 to 193 atoms): 203 to 302 s each on 16 vCPUs (AMD EPYC)."]}